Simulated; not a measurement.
{"material": "PtBi on ZnTe(001)", "family": "metallic compounds on III–V and II–VI semiconductors", "design": {"semiconductor": "ZnTe", "face": "(001)", "contact": "PtBi"}, "name": "PtBi on ZnTe(001)", "semiconductor": "ZnTe", "semiconductor_face": "(001)", "contact": "PtBi", "contact_structure": "relaxed from COD 9008911", "contact_space_group": "P6_3/mmc", "spin": "none, so any magnetic order is left out", "terminating_element": null, "segregated_element": null, "method": "Periodic cells of alternating semiconductor and contact, each with two interfaces and its own orientation of the contact, which takes the strain. The learned potential PET-MAD chose each cell's endings and arrangement. Our DFT code then relaxed all but the semiconductor's middle in r²SCAN (PAW, 480 eV). A barrier joins r²SCAN's Fermi level to the bulk's HSE06 band edges through the electrostatic potential in that middle, with spin–orbit coupling in the valence edge. It and the interface energy are means of the cell's two interfaces. The interface energy is against the bulk semiconductor and the strained contact, whose strain energy is the learned potential's, at the chemical potentials given, which are in the middle of any range that is left free, and against the pure element for any added atoms. That with no reservoir has each cell at the potentials that favour it least, of those that the two crystals allow. A relaxation has settled once its forces are under 0.12 eV/Å and the next step promises under 0.03 eV, or once they are under 0.35 eV/Å and two steps have gained under 0.03 eV.", "check_against_measurements": {"summary": "This method failed its comparison with measurements on such contacts. Against 47 published barriers of cleanly laid contacts on III–V crystals, nearly all pure metals and two on an antimony-covered face, it was 0.30 eV off (root mean square), and 0.19 eV too low on average. The difference between two contacts on one crystal was 0.22 eV off, which is worse than the 0.17 eV of predicting none, though the difference between two semiconductors under one metal did beat that. These compounds, the ordered alloys and interface energies are unchecked. So these values are this method's, and aren't known to be a real contact's.", "properties": {}}, "notes": ["every interface is clean and at 0 K; the search lets the outer 3 to 4 Å of each crystal mix, which for a reactive metal can take up most or all of the contact, as that may be only 11 Å thick", "the search is short and can miss the lowest arrangement, and the barriers have no image lowering or band bending", "the k-mesh is shifted to leave out the zone's centre, so states at a band's very edge aren't sampled; a negative barrier means that the Fermi level lies in the band, and its size is rough", "VASP supplied the band edges' small steps from the k-mesh to the true extrema, and the spin–orbit shift", "the comparison with measurements above has no II–VI crystal; in a separate one, electron barriers on ZnS, ZnTe and CdTe were nearly 0.4 eV too low"], "caution": "Some of these results are doubtful; see the notes after them.", "electron_barrier_eV": 1.35, "hole_barrier_eV": 0.61, "hse06_band_gap_eV": 1.96, "interface_energy_J_per_m2": 0.6, "interface_energy_with_no_reservoir_J_per_m2": 0.77, "values_are": "means over the cells", "cells_without_a_result": 0, "barrier_standard_error_eV": 0.1, "barrier_standard_error_is": "from the 0.14 eV by which such a contact's cells usually scatter", "chemical_potentials_against_the_elements_eV": {"Zn": -0.57, "Te": -0.57, "Pt": -0.28, "Bi": -0.28}, "cells": [{"contact_face": "(10-11)", "contact_strains_percent": [-1.2, -3.5], "area_angstrom2": 112.2, "formula": "Bi33Pt32Te54Zn49", "electron_barrier_eV": 1.32, "hole_barrier_eV": 0.64, "interface_energy_J_per_m2": 0.57, "k_mesh": [4, 2, 1], "largest_force_eV_per_angstrom": 0.045, "relaxation_settled": true, "thickest_mixed_layer_angstrom": 0.0, "contact_atoms": 65, "contact_atoms_over_3.6_angstrom_from_the_semiconductors": 47, "structure_from_the_learned_potential": {"lattice_angstrom": [[8.647, 0.0, 0.0], [0.0, 12.971, 0.0], [-0.044, -1.004, 40.407]], "species": ["Pt", "Pt", "Pt", "Pt", "Bi", "Bi", "Bi", "Bi", "Pt", "Pt", "Bi", "Bi", "Pt", "Pt", "Bi", "Bi", "Pt", "Pt", "Bi", "Te", "Te", "Te", "Te", "Te", "Te", "Zn", "Zn", "Zn", "Zn", "Zn", "Zn", "Te", "Te", "Te", "Te", "Te", "Te", "Zn", "Zn", "Zn", "Zn", "Zn", "Zn", "Te", "Te", "Te", "Te", "Te", "Te", "Zn", "Zn", "Zn", "Zn", "Zn", "Zn", "Te", "Te", "Te", "Te", "Te", "Te", "Zn", "Zn", "Zn", "Zn", "Zn", "Zn", "Te", "Te", "Te", "Te", "Te", "Te", "Zn", "Zn", "Zn", "Zn", "Zn", "Zn", "Te", "Te", "Te", "Te", "Te", "Te", "Zn", "Zn", "Zn", "Zn", "Zn", "Zn", "Te", "Te", "Te", "Te", "Te", "Te", "Zn", "Zn", "Zn", "Zn", "Zn", "Zn", "Te", "Te", "Te", "Te", "Te", "Te", "Zn", "Zn", "Zn", "Zn", "Zn", "Zn", "Te", "Te", "Te", "Te", "Te", "Te", "Zn", "Pt", "Pt", "Bi", "Bi", "Bi", "Bi", "Pt", "Pt", "Pt", "Pt", "Bi", "Bi", "Bi", "Bi", "Pt", "Pt", "Pt", "Pt", "Bi", "Bi", "Bi", "Bi", "Pt", "Pt", "Pt", "Pt", "Bi", "Bi", "Bi", "Bi", "Pt", "Pt", "Pt", "Pt", "Bi", "Bi", "Bi", "Bi", "Pt", "Pt", "Pt", "Pt", "Bi", "Bi", "Bi", "Bi"], "cartesian_positions_angstrom": [[2.176, 11.078, -17.979], [6.502, 11.035, -17.947], [4.338, 4.531, -17.621], [0.018, 4.531, -17.62], [0.067, 7.031, -16.412], [4.286, 7.03, -16.411], [6.5, 0.484, -16.421], [2.176, 0.489, -16.415], [2.178, 8.765, -16.446], [6.498, 8.764, -16.27], [4.323, 10.584, -16.161], [0.033, 10.582, -16.159], [0.015, 2.251, -16.041], [4.342, 2.25, -16.042], [6.503, 4.108, -15.782], [2.18, 4.11, -15.776], [8.652, 12.853, -14.599], [4.341, 12.853, -14.598], [6.497, 8.526, -13.607], [8.653, 2.128, -13.17], [4.333, 2.129, -13.17], [8.591, 6.265, -13.089], [4.388, 6.268, -13.09], [8.609, 10.915, -12.827], [4.356, 10.908, -12.831], [2.165, 6.571, -11.632], [2.169, 2.164, -11.608], [6.493, 2.12, -11.61], [6.486, 6.273, -11.416], [2.16, 10.834, -11.36], [6.479, 10.934, -11.226], [2.167, 4.345, -10.063], [2.165, 8.633, -9.948], [2.164, 0.077, -9.937], [6.489, 8.596, -9.924], [6.491, 4.175, -9.903], [6.487, 0.129, -9.838], [0.055, 4.308, -8.443], [4.279, 4.308, -8.443], [4.323, 8.635, -8.396], [0.008, 8.635, -8.396], [4.296, 0.039, -8.37], [0.031, 0.038, -8.372], [4.309, 2.188, -6.857], [4.32, 6.464, -6.892], [4.321, 10.815, -6.888], [0.015, 2.187, -6.857], [0.005, 6.463, -6.892], [8.651, 10.815, -6.888], [6.486, 10.809, -5.35], [6.486, 2.162, -5.35], [6.486, 6.486, -5.35], [2.162, 10.809, -5.35], [2.162, 2.162, -5.35], [2.162, 6.486, -5.35], [6.486, 12.971, -3.822], [6.486, 4.324, -3.822], [6.486, 8.647, -3.822], [2.162, 12.971, -3.822], [2.162, 4.324, -3.822], [2.162, 8.647, -3.822], [0.0, 8.647, -2.293], [0.0, 0.0, -2.293], [0.0, 4.324, -2.293], [4.324, 8.647, -2.293], [4.324, 0.0, -2.293], [4.324, 4.324, -2.293], [0.0, 10.809, -0.764], [0.0, 2.162, -0.764], [0.0, 6.486, -0.764], [4.324, 10.809, -0.764], [4.324, 2.162, -0.764], [4.324, 6.486, -0.764], [2.162, 6.486, 0.764], [2.162, 10.809, 0.764], [2.162, 2.162, 0.764], [6.486, 6.486, 0.764], [6.486, 10.809, 0.764], [6.486, 2.162, 0.764], [2.162, 8.647, 2.293], [2.162, 12.971, 2.293], [2.162, 4.324, 2.293], [6.486, 8.647, 2.293], [6.486, 12.971, 2.293], [6.486, 4.324, 2.293], [4.324, 4.324, 3.822], [4.324, 8.647, 3.822], [4.324, 0.0, 3.822], [8.647, 4.324, 3.822], [8.647, 8.647, 3.822], [8.647, 0.0, 3.822], [4.324, 6.486, 5.35], [4.324, 10.809, 5.35], [4.324, 2.162, 5.35], [8.647, 6.486, 5.35], [8.647, 10.809, 5.35], [8.647, 2.162, 5.35], [6.486, 2.147, 6.887], [6.485, 6.428, 6.881], [6.485, 10.865, 6.87], [2.162, 2.162, 6.898], [2.162, 6.388, 6.873], [2.161, 10.894, 6.854], [2.152, 8.656, 8.235], [6.477, 8.656, 8.315], [6.485, 4.278, 8.448], [2.155, 0.022, 8.469], [6.48, 0.015, 8.465], [2.159, 4.277, 8.488], [4.26, 8.694, 9.745], [0.038, 8.69, 9.748], [4.354, 4.256, 10.05], [8.632, 0.098, 10.043], [4.32, 0.094, 10.042], [8.608, 4.266, 10.059], [4.271, 6.578, 11.283], [0.125, 6.578, 11.298], [0.022, 10.758, 11.38], [4.288, 10.757, 11.382], [4.349, 2.141, 11.676], [8.682, 2.144, 11.677], [6.516, 7.733, 12.138], [6.481, 10.268, 12.872], [2.153, 10.408, 12.982], [6.47, 12.859, 14.191], [2.147, 12.895, 14.229], [4.261, 6.345, 14.4], [8.659, 6.338, 14.413], [4.321, 1.748, 14.355], [8.611, 1.748, 14.354], [6.466, 8.116, 14.671], [2.143, 8.17, 14.69], [4.31, 9.949, 14.759], [8.634, 9.95, 14.759], [2.145, 3.476, 14.783], [6.468, 3.49, 14.782], [4.325, 12.43, 16.049], [8.615, 12.43, 16.049], [6.456, 5.941, 16.279], [2.135, 5.958, 16.299], [2.14, 8.433, 17.547], [6.462, 8.425, 17.549], [4.306, 1.916, 17.319], [8.624, 1.916, 17.318], [4.301, 10.243, 17.76], [8.626, 10.242, 17.76], [6.463, 3.62, 17.646], [2.14, 3.624, 17.632], [2.142, 12.072, 17.96], [6.466, 12.067, 17.978], [4.304, 5.425, 18.116], [8.619, 5.425, 18.117], [6.459, 1.535, 19.387], [2.135, 1.545, 19.368], [8.589, 7.965, 19.376], [4.331, 7.965, 19.376], [4.307, 10.515, 20.634], [8.612, 10.515, 20.634], [6.459, 3.911, 20.867], [2.135, 3.914, 20.853], [6.459, 12.338, 21.023], [2.135, 12.355, 20.993], [8.629, 5.729, 21.057], [4.287, 5.729, 21.055], [4.298, 1.102, 21.389], [8.62, 1.102, 21.388], [6.459, 7.492, 21.279], [2.136, 7.536, 21.178]]}, "structure_relaxed_in_r2scan": {"lattice_angstrom": [[8.647, 0.0, 0.0], [0.0, 12.971, 0.0], [-0.04, -0.998, 40.355]], "species": ["Pt", "Pt", "Pt", "Pt", "Bi", "Bi", "Bi", "Bi", "Pt", "Pt", "Bi", "Bi", "Pt", "Pt", "Bi", "Bi", "Pt", "Pt", "Bi", "Te", "Te", "Te", "Te", "Te", "Te", "Zn", "Zn", "Zn", "Zn", "Zn", "Zn", "Te", "Te", "Te", "Te", "Te", "Te", "Zn", "Zn", "Zn", "Zn", "Zn", "Zn", "Te", "Te", "Te", "Te", "Te", "Te", "Zn", "Zn", "Zn", "Zn", "Zn", "Zn", "Te", "Te", "Te", "Te", "Te", "Te", "Zn", "Zn", "Zn", "Zn", "Zn", "Zn", "Te", "Te", "Te", "Te", "Te", "Te", "Zn", "Zn", "Zn", "Zn", "Zn", "Zn", "Te", "Te", "Te", "Te", "Te", "Te", "Zn", "Zn", "Zn", "Zn", "Zn", "Zn", "Te", "Te", "Te", "Te", "Te", "Te", "Zn", "Zn", "Zn", "Zn", "Zn", "Zn", "Te", "Te", "Te", "Te", "Te", "Te", "Zn", "Zn", "Zn", "Zn", "Zn", "Zn", "Te", "Te", "Te", "Te", "Te", "Te", "Zn", "Pt", "Pt", "Bi", "Bi", "Bi", "Bi", "Pt", "Pt", "Pt", "Pt", "Bi", "Bi", "Bi", "Bi", "Pt", "Pt", "Pt", "Pt", "Bi", "Bi", "Bi", "Bi", "Pt", "Pt", "Pt", "Pt", "Bi", "Bi", "Bi", "Bi", "Pt", "Pt", "Pt", "Pt", "Bi", "Bi", "Bi", "Bi", "Pt", "Pt", "Pt", "Pt", "Bi", "Bi", "Bi", "Bi"], "cartesian_positions_angstrom": [[2.176, 11.049, -17.973], [6.501, 10.99, -17.973], [4.335, 4.55, -17.613], [0.015, 4.55, -17.613], [0.062, 7.041, -16.398], [4.291, 7.041, -16.398], [6.498, 0.456, -16.416], [2.174, 0.475, -16.401], [2.176, 8.764, -16.429], [6.499, 8.764, -16.305], [4.326, 10.56, -16.162], [0.027, 10.56, -16.16], [0.01, 2.245, -16.047], [4.34, 2.245, -16.047], [6.498, 4.097, -15.8], [2.175, 4.093, -15.788], [8.634, 12.85, -14.583], [4.358, 12.849, -14.583], [6.497, 8.534, -13.648], [8.653, 2.143, -13.188], [4.331, 2.142, -13.188], [8.591, 6.244, -13.081], [4.387, 6.245, -13.083], [8.61, 10.912, -12.813], [4.361, 10.906, -12.818], [2.166, 6.58, -11.642], [2.168, 2.159, -11.619], [6.491, 2.119, -11.626], [6.487, 6.264, -11.408], [2.163, 10.851, -11.349], [6.482, 10.973, -11.224], [2.165, 4.349, -10.064], [2.164, 8.63, -9.95], [2.164, 0.088, -9.928], [6.488, 8.6, -9.945], [6.489, 4.179, -9.897], [6.486, 0.148, -9.824], [0.059, 4.308, -8.45], [4.271, 4.308, -8.45], [4.327, 8.634, -8.409], [0.001, 8.634, -8.409], [4.293, 0.043, -8.363], [0.033, 0.043, -8.364], [4.308, 2.193, -6.851], [4.321, 6.466, -6.895], [4.322, 10.812, -6.891], [0.016, 2.192, -6.851], [0.004, 6.466, -6.895], [8.65, 10.812, -6.891], [6.486, 10.809, -5.35], [6.486, 2.162, -5.35], [6.486, 6.486, -5.35], [2.162, 10.809, -5.35], [2.162, 2.162, -5.35], [2.162, 6.486, -5.35], [6.486, 12.971, -3.822], [6.486, 4.324, -3.822], [6.486, 8.647, -3.822], [2.162, 12.971, -3.822], [2.162, 4.324, -3.822], [2.162, 8.647, -3.822], [0.0, 8.647, -2.293], [0.0, 0.0, -2.293], [0.0, 4.324, -2.293], [4.324, 8.647, -2.293], [4.324, 0.0, -2.293], [4.324, 4.324, -2.293], [0.0, 10.809, -0.764], [0.0, 2.162, -0.764], [0.0, 6.486, -0.764], [4.324, 10.809, -0.764], [4.324, 2.162, -0.764], [4.324, 6.486, -0.764], [2.162, 6.486, 0.764], [2.162, 10.809, 0.764], [2.162, 2.162, 0.764], [6.486, 6.486, 0.764], [6.486, 10.809, 0.764], [6.486, 2.162, 0.764], [2.162, 8.647, 2.293], [2.162, 12.971, 2.293], [2.162, 4.324, 2.293], [6.486, 8.647, 2.293], [6.486, 12.971, 2.293], [6.486, 4.324, 2.293], [4.324, 4.324, 3.822], [4.324, 8.647, 3.822], [4.324, 0.0, 3.822], [8.647, 4.324, 3.822], [8.647, 8.647, 3.822], [8.647, 0.0, 3.822], [4.324, 6.486, 5.35], [4.324, 10.809, 5.35], [4.324, 2.162, 5.35], [8.647, 6.486, 5.35], [8.647, 10.809, 5.35], [8.647, 2.162, 5.35], [6.486, 2.137, 6.892], [6.485, 6.425, 6.892], [6.486, 10.868, 6.876], [2.162, 2.164, 6.906], [2.162, 6.38, 6.886], [2.162, 10.903, 6.857], [2.156, 8.666, 8.241], [6.479, 8.663, 8.327], [6.481, 4.265, 8.456], [2.155, 0.022, 8.483], [6.48, 0.008, 8.482], [2.155, 4.268, 8.508], [4.262, 8.675, 9.762], [0.046, 8.679, 9.759], [4.36, 4.264, 10.064], [8.635, 0.108, 10.06], [4.317, 0.103, 10.058], [8.592, 4.27, 10.071], [4.242, 6.568, 11.32], [0.101, 6.575, 11.32], [0.015, 10.759, 11.4], [4.284, 10.756, 11.401], [4.379, 2.138, 11.7], [8.713, 2.143, 11.702], [6.492, 7.728, 12.15], [6.474, 10.284, 12.858], [2.148, 10.383, 12.961], [6.465, 12.899, 14.14], [2.142, 12.916, 14.184], [4.265, 6.378, 14.463], [8.664, 6.375, 14.466], [4.308, 1.757, 14.385], [8.604, 1.756, 14.386], [6.467, 8.147, 14.68], [2.142, 8.209, 14.7], [4.322, 9.953, 14.743], [8.616, 9.954, 14.743], [2.137, 3.464, 14.777], [6.461, 3.477, 14.792], [4.308, 12.416, 16.03], [8.627, 12.416, 16.031], [6.462, 5.956, 16.286], [2.14, 5.964, 16.3], [2.139, 8.436, 17.559], [6.462, 8.443, 17.558], [4.297, 1.902, 17.311], [8.627, 1.901, 17.312], [4.298, 10.24, 17.732], [8.627, 10.239, 17.732], [6.462, 3.615, 17.642], [2.138, 3.619, 17.639], [2.14, 12.05, 17.958], [6.464, 12.054, 17.943], [4.304, 5.44, 18.055], [8.62, 5.44, 18.055], [6.46, 1.527, 19.348], [2.136, 1.533, 19.336], [8.605, 7.983, 19.344], [4.318, 7.983, 19.345], [4.307, 10.534, 20.624], [8.614, 10.535, 20.623], [6.459, 3.921, 20.82], [2.136, 3.924, 20.812], [6.459, 12.348, 20.996], [2.136, 12.366, 20.986], [8.638, 5.717, 20.969], [4.281, 5.717, 20.969], [4.3, 1.1, 21.388], [8.619, 1.1, 21.388], [6.46, 7.464, 21.198], [2.137, 7.51, 21.149]]}}, {"contact_face": "(10-11)", "contact_strains_percent": [4.1, 1.7], "area_angstrom2": 93.5, "formula": "Bi30Pt27Te40Zn39", "electron_barrier_eV": 1.39, "hole_barrier_eV": 0.57, "interface_energy_J_per_m2": 0.64, "rough_electron_barriers_at_the_semiconductors_upper_and_lower_faces_from_the_field_in_its_middle_eV": [1.32, 1.45], "k_mesh": [4, 4, 1], "largest_force_eV_per_angstrom": 0.048, "relaxation_settled": true, "thickest_mixed_layer_angstrom": 0.0, "contact_atoms": 57, "contact_atoms_over_3.6_angstrom_from_the_semiconductors": 40, "structure_from_the_learned_potential": {"lattice_angstrom": [[4.324, 8.647, 0.0], [-8.647, 4.324, 0.0], [2.171, -2.464, 39.629]], "species": ["Pt", "Pt", "Pt", "Bi", "Bi", "Bi", "Pt", "Pt", "Pt", "Bi", "Bi", "Pt", "Bi", "Pt", "Pt", "Bi", "Bi", "Bi", "Te", "Te", "Te", "Te", "Te", "Zn", "Zn", "Zn", "Zn", "Zn", "Te", "Te", "Te", "Te", "Te", "Zn", "Zn", "Zn", "Zn", "Zn", "Te", "Te", "Te", "Te", "Te", "Zn", "Zn", "Zn", "Zn", "Zn", "Te", "Te", "Te", "Te", "Te", "Zn", "Zn", "Zn", "Zn", "Zn", "Te", "Te", "Te", "Te", "Te", "Zn", "Zn", "Zn", "Zn", "Zn", "Te", "Te", "Te", "Te", "Te", "Zn", "Zn", "Zn", "Zn", "Zn", "Te", "Te", "Te", "Te", "Te", "Zn", "Zn", "Zn", "Zn", "Zn", "Te", "Te", "Te", "Te", "Te", "Zn", "Zn", "Zn", "Zn", "Bi", "Bi", "Bi", "Pt", "Bi", "Bi", "Pt", "Pt", "Bi", "Pt", "Pt", "Pt", "Bi", "Pt", "Pt", "Pt", "Bi", "Bi", "Bi", "Bi", "Bi", "Pt", "Pt", "Pt", "Bi", "Bi", "Bi", "Pt", "Pt", "Pt", "Bi", "Bi", "Bi", "Pt", "Pt", "Pt", "Bi", "Bi", "Bi"], "cartesian_positions_angstrom": [[-4.123, 11.893, -15.461], [-4.081, 4.683, -15.444], [0.246, 6.069, -15.407], [-2.489, 7.12, -15.204], [1.78, 8.553, -15.208], [-6.837, 5.644, -15.185], [-3.259, 2.511, -13.932], [0.946, 3.799, -13.906], [-3.317, 9.727, -13.941], [-4.325, 12.061, -12.695], [-4.027, 4.987, -12.669], [-2.534, 7.436, -12.504], [0.098, 6.372, -12.629], [1.601, 8.778, -12.481], [-6.896, 5.703, -12.392], [-5.426, 8.121, -12.286], [-1.066, 9.914, -12.183], [-1.014, 2.481, -12.164], [-6.519, 4.274, -10.119], [-2.082, 4.37, -9.932], [2.059, 8.775, -9.869], [-2.236, 8.216, -9.867], [2.169, 4.936, -9.788], [-8.623, 4.341, -8.52], [-4.32, 4.302, -8.515], [-0.07, 8.586, -8.377], [-4.368, 8.696, -8.361], [0.017, 4.272, -8.386], [-0.038, 10.81, -6.908], [-4.336, 6.464, -6.905], [-4.297, 10.875, -6.869], [0.014, 2.125, -6.883], [0.005, 6.448, -6.835], [2.162, 6.486, -5.35], [-2.162, 2.162, -5.35], [-2.162, 6.486, -5.35], [-2.162, 10.809, -5.35], [-6.486, 6.486, -5.35], [2.162, 8.647, -3.822], [-2.162, 4.324, -3.822], [-2.162, 8.647, -3.822], [-6.486, 4.324, -3.822], [-6.486, 8.647, -3.822], [-4.324, 8.647, -2.293], [0.0, 0.0, -2.293], [0.0, 4.324, -2.293], [0.0, 8.647, -2.293], [-4.324, 4.324, -2.293], [-4.324, 10.809, -0.764], [0.0, 2.162, -0.764], [0.0, 6.486, -0.764], [0.0, 10.809, -0.764], [-4.324, 6.486, -0.764], [-2.162, 6.486, 0.764], [-2.162, 10.809, 0.764], [-6.486, 6.486, 0.764], [2.162, 6.486, 0.764], [-2.162, 2.162, 0.764], [-2.162, 8.647, 2.293], [-6.486, 4.324, 2.293], [-6.486, 8.647, 2.293], [2.162, 8.647, 2.293], [-2.162, 4.324, 2.293], [0.0, 4.324, 3.822], [0.0, 8.647, 3.822], [-4.324, 4.324, 3.822], [-4.324, 8.647, 3.822], [-8.647, 4.324, 3.822], [0.0, 6.486, 5.35], [0.0, 10.809, 5.35], [-4.324, 6.486, 5.35], [-4.324, 10.809, 5.35], [0.0, 2.162, 5.35], [-6.492, 6.503, 6.874], [2.166, 6.47, 6.868], [-2.164, 2.17, 6.884], [-2.163, 6.501, 6.867], [-2.156, 10.776, 6.885], [-2.181, 4.349, 8.389], [-6.513, 4.32, 8.377], [-6.474, 8.654, 8.411], [2.149, 8.629, 8.394], [-2.117, 8.624, 8.437], [-4.367, 4.418, 9.892], [-0.017, 4.47, 9.915], [-4.343, 12.913, 9.897], [-4.294, 8.578, 9.944], [0.058, 8.487, 10.01], [-0.025, 2.192, 11.319], [-4.348, 2.18, 11.343], [-4.369, 10.766, 11.485], [-4.237, 6.475, 11.537], [-0.078, 6.429, 11.672], [-6.472, 7.178, 12.682], [-2.19, 2.451, 12.817], [-2.153, 10.5, 12.894], [2.093, 5.612, 12.95], [-3.6, 7.388, 14.828], [0.699, 8.764, 14.888], [0.666, 1.537, 14.934], [-6.373, 8.371, 14.924], [-0.486, 4.886, 15.28], [-4.696, 3.474, 15.286], [-1.98, 9.725, 15.201], [-2.024, 2.511, 15.246], [-4.664, 10.718, 15.343], [-5.588, 6.083, 16.565], [-1.245, 7.436, 16.64], [3.019, 8.882, 16.705], [-6.43, 8.554, 17.792], [-4.86, 3.811, 18.062], [-0.517, 5.201, 18.073], [-4.843, 10.972, 18.111], [-2.088, 9.979, 17.952], [-2.124, 2.777, 17.985], [-3.293, 6.328, 18.274], [1.026, 7.744, 18.327], [-7.594, 4.898, 18.29], [0.197, 10.263, 19.691], [0.219, 3.051, 19.665], [-4.12, 8.802, 19.663], [-0.633, 5.542, 20.908], [-4.956, 11.321, 20.91], [-4.957, 4.119, 20.912], [0.942, 8.033, 21.164], [-7.691, 5.167, 21.14], [-3.377, 6.593, 21.14], [-1.811, 9.069, 21.378], [-1.802, 1.875, 21.385], [-6.128, 7.662, 21.364], [-2.66, 4.39, 22.648], [1.681, 5.822, 22.648], [-2.65, 11.605, 22.63], [0.878, 8.326, 23.995], [-7.767, 5.44, 23.969], [-3.475, 6.875, 23.977]]}, "structure_relaxed_in_r2scan": {"lattice_angstrom": [[4.324, 8.647, 0.0], [-8.647, 4.324, 0.0], [2.169, -2.452, 39.604]], "species": ["Pt", "Pt", "Pt", "Bi", "Bi", "Bi", "Pt", "Pt", "Pt", "Bi", "Bi", "Pt", "Bi", "Pt", "Pt", "Bi", "Bi", "Bi", "Te", "Te", "Te", "Te", "Te", "Zn", "Zn", "Zn", "Zn", "Zn", "Te", "Te", "Te", "Te", "Te", "Zn", "Zn", "Zn", "Zn", "Zn", "Te", "Te", "Te", "Te", "Te", "Zn", "Zn", "Zn", "Zn", "Zn", "Te", "Te", "Te", "Te", "Te", "Zn", "Zn", "Zn", "Zn", "Zn", "Te", "Te", "Te", "Te", "Te", "Zn", "Zn", "Zn", "Zn", "Zn", "Te", "Te", "Te", "Te", "Te", "Zn", "Zn", "Zn", "Zn", "Zn", "Te", "Te", "Te", "Te", "Te", "Zn", "Zn", "Zn", "Zn", "Zn", "Te", "Te", "Te", "Te", "Te", "Zn", "Zn", "Zn", "Zn", "Bi", "Bi", "Bi", "Pt", "Bi", "Bi", "Pt", "Pt", "Bi", "Pt", "Pt", "Pt", "Bi", "Pt", "Pt", "Pt", "Bi", "Bi", "Bi", "Bi", "Bi", "Pt", "Pt", "Pt", "Bi", "Bi", "Bi", "Pt", "Pt", "Pt", "Bi", "Bi", "Bi", "Pt", "Pt", "Pt", "Bi", "Bi", "Bi"], "cartesian_positions_angstrom": [[-4.135, 11.885, -15.446], [-4.087, 4.683, -15.42], [0.235, 6.049, -15.396], [-2.494, 7.134, -15.215], [1.771, 8.544, -15.213], [-6.846, 5.648, -15.204], [-3.287, 2.489, -13.948], [0.96, 3.786, -13.897], [-3.295, 9.737, -13.944], [-4.345, 12.042, -12.688], [-4.014, 4.994, -12.671], [-2.539, 7.46, -12.501], [0.097, 6.395, -12.637], [1.582, 8.807, -12.468], [-6.934, 5.733, -12.366], [-5.407, 8.115, -12.275], [-1.074, 9.949, -12.163], [-1.008, 2.478, -12.179], [-6.504, 4.25, -10.15], [-2.079, 4.35, -9.937], [2.06, 8.784, -9.86], [-2.225, 8.204, -9.858], [2.186, 4.963, -9.788], [-8.606, 4.326, -8.532], [-4.315, 4.306, -8.512], [-0.073, 8.585, -8.36], [-4.364, 8.698, -8.352], [0.029, 4.278, -8.391], [-0.038, 10.814, -6.906], [-4.339, 6.461, -6.904], [-4.294, 10.874, -6.864], [0.016, 2.12, -6.898], [0.005, 6.444, -6.828], [2.162, 6.486, -5.35], [-2.162, 2.162, -5.35], [-2.162, 6.486, -5.35], [-2.162, 10.809, -5.35], [-6.486, 6.486, -5.35], [2.162, 8.647, -3.822], [-2.162, 4.324, -3.822], [-2.162, 8.647, -3.822], [-6.486, 4.324, -3.822], [-6.486, 8.647, -3.822], [-4.324, 8.647, -2.293], [0.0, 0.0, -2.293], [0.0, 4.324, -2.293], [0.0, 8.647, -2.293], [-4.324, 4.324, -2.293], [-4.324, 10.809, -0.764], [0.0, 2.162, -0.764], [0.0, 6.486, -0.764], [0.0, 10.809, -0.764], [-4.324, 6.486, -0.764], [-2.162, 6.486, 0.764], [-2.162, 10.809, 0.764], [-6.486, 6.486, 0.764], [2.162, 6.486, 0.764], [-2.162, 2.162, 0.764], [-2.162, 8.647, 2.293], [-6.486, 4.324, 2.293], [-6.486, 8.647, 2.293], [2.162, 8.647, 2.293], [-2.162, 4.324, 2.293], [0.0, 4.324, 3.822], [0.0, 8.647, 3.822], [-4.324, 4.324, 3.822], [-4.324, 8.647, 3.822], [-8.647, 4.324, 3.822], [0.0, 6.486, 5.35], [0.0, 10.809, 5.35], [-4.324, 6.486, 5.35], [-4.324, 10.809, 5.35], [0.0, 2.162, 5.35], [-6.493, 6.504, 6.875], [2.166, 6.467, 6.867], [-2.163, 2.17, 6.886], [-2.164, 6.501, 6.869], [-2.155, 10.773, 6.887], [-2.178, 4.351, 8.399], [-6.508, 4.32, 8.38], [-6.472, 8.655, 8.418], [2.152, 8.624, 8.396], [-2.114, 8.621, 8.445], [-4.368, 4.425, 9.9], [-0.014, 4.47, 9.918], [-4.338, 12.91, 9.893], [-4.29, 8.58, 9.947], [0.067, 8.477, 10.012], [-0.036, 2.186, 11.325], [-4.342, 2.174, 11.345], [-4.357, 10.771, 11.495], [-4.247, 6.479, 11.551], [-0.065, 6.429, 11.683], [-6.487, 7.158, 12.683], [-2.193, 2.425, 12.819], [-2.138, 10.511, 12.889], [2.114, 5.627, 12.952], [-3.616, 7.417, 14.873], [0.677, 8.787, 14.91], [0.698, 1.541, 14.968], [-6.362, 8.358, 14.91], [-0.464, 4.884, 15.255], [-4.681, 3.502, 15.235], [-1.976, 9.755, 15.211], [-2.002, 2.521, 15.25], [-4.683, 10.729, 15.324], [-5.607, 6.106, 16.616], [-1.259, 7.454, 16.651], [2.988, 8.899, 16.724], [-6.437, 8.55, 17.834], [-4.853, 3.782, 18.008], [-0.54, 5.192, 18.044], [-4.829, 10.982, 18.096], [-2.09, 9.97, 17.986], [-2.126, 2.766, 18.014], [-3.3, 6.328, 18.273], [1.013, 7.733, 18.322], [-7.602, 4.879, 18.294], [0.198, 10.252, 19.684], [0.217, 3.053, 19.65], [-4.126, 8.805, 19.662], [-0.627, 5.534, 20.907], [-4.948, 11.329, 20.906], [-4.951, 4.106, 20.902], [0.942, 8.022, 21.148], [-7.698, 5.172, 21.115], [-3.372, 6.591, 21.128], [-1.82, 9.079, 21.376], [-1.807, 1.889, 21.387], [-6.132, 7.653, 21.362], [-2.67, 4.399, 22.635], [1.692, 5.813, 22.616], [-2.64, 11.611, 22.604], [0.873, 8.34, 23.972], [-7.773, 5.434, 23.946], [-3.473, 6.866, 23.97]]}}], "notes_on_the_results": {"notes": ["in cell 1 the two interfaces together are rich in the semiconductor's anions, as the search could choose among a face's endings and add atoms; a real contact with fewer to draw on could have another barrier", "the search could add or remove atoms at the chemical potentials given, as if from a reservoir, and the interface energy includes what that gained; had the two crystals been their only source, with pure elements left over, the same cells would give 0.77 J/m², or less if those elements reacted in turn", "the calculated gap is 0.2 to 0.4 eV narrower than the measured one"]}, "run_times": ["structure search with the learned potential PET-MAD, 2 runs (136 to 168 atoms): 453 to 824 s each on 16 vCPUs (AMD EPYC, Intel Xeon).", "r²SCAN relaxation in our DFT code (168 atoms): 164 s on 60 vCPUs (AMD EPYC).", "r²SCAN single point in our DFT code (168 atoms): 513 s on 60 vCPUs (AMD EPYC).", "r²SCAN relaxation in our DFT code (136 atoms): 264 s on 16 vCPUs (AMD EPYC).", "r²SCAN single point in our DFT code (136 atoms): 156 s on 60 vCPUs (AMD EPYC)."]}